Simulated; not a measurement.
{"formula": "LiDyO2", "space_group": "Pnma", "property": "Seebeck coefficient against doping and temperature", "of": {"carriers": "holes"}, "method": {"name": "Boltzmann equation at a constant relaxation time, on r²SCAN's bands with spin–orbit coupling", "program": "VASP 6.6.1 and BoltzTraP2 26.3.1", "known_error": "In our only tests with gaps over 1 eV in r²SCAN, on three oxides and TiCoSb, whose gaps reach 2.2 eV, it fell short of all 14 measured coefficients, typically by a third."}, "notes": ["The bands are VASP's, with its own PAW files, since our DFT code can't give spin–orbit coupling with the PAW files that we made to hold 4f in the core. So their gap without the coupling can differ from the ground state's.", "BoltzTraP2 interpolated the bands from 141 k-points that symmetry leaves distinct, and misses further points near the edges by about 1 meV.", "Each mass is that of one parabolic band with as many holes and the same conductivity or Seebeck coefficient.", "The values without an axis are for grains of all orientations side by side.", "While one sign of carrier conducts, the coefficient depends on how the relaxation time changes with energy, and not on its length. The second set of values has scattering in proportion to the density of states, which in doped crystals missed measurements by more, nearly always falling short, and sometimes had the wrong sign.", "Doping only moves the Fermi level in the static crystal's bands, which is crude at 10²¹ per cm³. Phonon drag and polarons are left out, and whether the crystal can be so doped or so heated isn't calculated.", "The remaining notes are on the crystal's structure and ground state.", "Dy is calculated as trivalent, with its 4f electrons held in the core, so their moment and levels are left out. Its PAW file is pslibrary's, regenerated with an added f projector that was set by agreement with VASP.", "The gap in r²SCAN is usually too narrow, but the 4f levels that are left out, above all Pr's and Tb's, can really lie inside a wide gap, and make the real one narrower still."], "caution": "Some of these results are doubtful; see the notes after them.", "values": {"net_doping_per_cm3": [1e+18, 1e+19, 1e+20, 1e+21], "seebeck_coefficient_microvolt_per_K": {"300 K": [780, 582, 385, 200], "600 K": [857, 658, 460, 264], "900 K": [893, 695, 497, 299]}, "seebeck_coefficient_with_scattering_by_density_of_states_microvolt_per_K": {"300 K": [698, 500, 305, 135], "600 K": [805, 607, 409, 218], "900 K": [859, 661, 462, 267]}, "seebeck_coefficient_by_axis_microvolt_per_K": {"a": {"300 K": [735, 537, 340, 154], "600 K": [823, 624, 426, 233], "900 K": [878, 680, 482, 286]}, "b": {"300 K": [825, 627, 430, 236], "600 K": [879, 681, 482, 283], "900 K": [904, 706, 507, 308]}, "c": {"300 K": [791, 593, 396, 208], "600 K": [855, 656, 458, 260], "900 K": [886, 688, 490, 291]}}, "conductivity_over_relaxation_time_1e18_per_ohm_m_s": {"300 K": [0.0056, 0.056, 0.55, 5.4], "600 K": [0.0045, 0.045, 0.45, 4.3], "900 K": [0.0037, 0.036, 0.36, 3.6]}, "conductivity_over_relaxation_time_by_axis_1e18_per_ohm_m_s": {"a": {"300 K": [0.007, 0.07, 0.69, 5.8], "600 K": [0.004, 0.04, 0.4, 3.7], "900 K": [0.0029, 0.029, 0.29, 2.8]}, "b": {"300 K": [0.0061, 0.061, 0.61, 6.7], "600 K": [0.0064, 0.064, 0.64, 6.4], "900 K": [0.0056, 0.056, 0.56, 5.6]}, "c": {"300 K": [0.0036, 0.036, 0.36, 3.6], "600 K": [0.003, 0.03, 0.3, 2.9], "900 K": [0.0024, 0.024, 0.24, 2.3]}}, "fermi_level_below_the_valence_band_top_eV": {"300 K": [-0.17, -0.11, -0.04, 0.02], "600 K": [-0.4, -0.28, -0.16, -0.03], "900 K": [-0.65, -0.47, -0.29, -0.1]}, "conductivity_mass_in_electron_masses": {"300 K": [5.1, 5.1, 5.1, 5.2], "600 K": [6.3, 6.3, 6.3, 6.5], "900 K": [7.7, 7.7, 7.7, 7.9]}, "seebeck_mass_in_electron_masses": {"300 K": [9.2, 9.2, 9.3, 9.6], "600 K": [8.3, 8.3, 8.3, 8.2], "900 K": [7.4, 7.4, 7.4, 7.2]}, "highest_power_factor_over_relaxation_time_1e10_W_per_m_K2_s": {"300 K": 21, "600 K": 30, "900 K": 32}, "doping_at_that_power_factor_per_cm3": {"300 K": 1e+21, "600 K": 1e+21, "900 K": 1e+21}, "seebeck_coefficient_at_that_power_factor_microvolt_per_K": {"300 K": 200, "600 K": 264, "900 K": 299}, "gap_of_these_bands_eV": 5.3}, "structure": {"cell": {"a": 11.147, "b": 3.366, "c": 5.266}, "sites": [["Li", "4c", 0.0665, 0.25, 0.0962], ["Dy", "4c", 0.3597, 0.25, 0.0457], ["O", "4c", 0.0266, 0.25, 0.7421], ["O", "4c", 0.2049, 0.25, 0.3056]], "relaxed_in": "r²SCAN", "starting_structure": "a calculated one from the Materials Project"}, "ground_state": {"method": "r²SCAN", "program": "our DFT code", "energy_above_hull_meV_per_atom": 0, "magnetic_order_without_4f_moments": "none"}, "notes_on_the_results": {"notes": ["The holes are so heavy that they may hop rather than move in bands, which the calculation assumes.", "The bands have a gap of 5.30 eV, against a gap of 5.32 eV without spin–orbit coupling. The 4f electrons of Dy are held in the core. That leaves out their moments, which would scatter the carriers, and their levels, which may lie in the gap and trap them.", "Within 0.3 eV of their top, the valence bands have maxima at Γ (one valley), at Γ (one valley, 0.04 eV lower), at Γ (one valley, 0.07 eV lower), at Γ (one valley, shared by 2 bands, 0.12 eV lower) and further off at other points. Valleys with a barrier of under 15 meV between them count as one.", "The highest power factor is sought among the dopings of 10¹⁷ to 10²¹ per cm³ that give the coefficient the carriers' own sign, and leave the Fermi level within 0.5 eV of the gap. At 300, 600 and 900 K it is still rising at one of those limits.", "The remaining notes are on the crystal's structure and ground state.", "Learned potentials relaxed some other structures of this formula and put them higher, and DFT didn't calculate them, so one may still be lower."]}, "run_times": {"this_property": ["VASP, r²SCAN single point, 2 runs (16 atoms): 1.9 min (24 k-points, light settings) and 6.2 min (96 k-points) on 4 vCPUs (AMD EPYC).", "VASP, r²SCAN single point with band energies (16 atoms, 48 k-points, bands at 101 k-points): 3.3 min on 16 vCPUs (AMD EPYC).", "VASP, r²SCAN+SOC single point with band energies, 3 runs (16 atoms, 48 k-points): from 19 min (bands at 50 k-points) to 36 min (bands at 27 k-points) on 16 vCPUs (AMD EPYC), summing to 75 min.", "BoltzTraP2, band interpolation and Boltzmann transport (16 atoms, 16 bands, 141 irreducible k-points): 7 s on 4 vCPUs (Intel Xeon).", "BoltzTraP2, band interpolation and search for valleys (16 atoms, 16 bands, 141 irreducible k-points): 3 s on 4 vCPUs (Intel Xeon).", "Together these used 21 vCPU-hours."]}}